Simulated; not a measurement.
{"series": "on bare Ru(0001): TiCl₄ loses one Cl after another, the first as it arrives from the gas", "what_changes": "the number of ligands already lost", "about": "These values are gathered from the members' own records, and the series may have further members that aren't given here. A pair of members is compared in the methods that have both. The methods disagree on it if two put it in opposite orders, each by more than any stated margin, and it's otherwise too close to tell if one is within that margin. Signs are counted likewise. A percentage is null where the mean size is within the margin. Agreement between methods doesn't show that they're right.", "quantities": [{"quantity": "the reaction energy, in eV", "methods_and_checks": [{"for": ["0"], "about": "Plane-wave PAW DFT on slabs in the DFT code, with no zero-point terms. A learned potential proposed the structures, r²SCAN+rVV10 converged them, and any other method is a single point on those. This sort of step missed our check against measurements. Against 10 barriers from the gas to the dissociation of H₂, CH₄ and NH₃ on elemental metals, derived from experiments, r²SCAN+rVV10 was off by 0.34 eV on average (55% of their mean size), and too low in 9. Of 24 differences over 0.3 eV between those cases, r²SCAN+rVV10 had the right sign in 24, and was off by 0.26 eV (35%) on average. Most of the references are for a rigid face, where ours relaxes. That of H₂ on Ru is on the way in from the gas, where ours is a later saddle. No precursor was checked. RPBE has no dispersion term, so can put a state that dispersion binds, as it does a large adsorbed molecule, far too high. The methods' agreement is therefore also counted without it."}, {"for": ["1", "2"], "about": "Plane-wave PAW DFT on slabs in the DFT code, with no zero-point terms. A learned potential proposed the structures, r²SCAN+rVV10 converged them, and any other method is a single point on those. This sort of step hasn't been checked against measurements. Where 17 of our saddles' energies from the gas were set against experiments, mostly for small molecules on silicon and metals, r²SCAN+rVV10 was off by 0.38 eV on average (70% of their mean size), and too low in 16. On the same structures the error was 0.30 eV (55%) in rev-vdW-DF2, 0.28 eV (51%) in RPBE. RPBE has no dispersion term, so can put a state that dispersion binds, as it does a large adsorbed molecule, far too high. The methods' agreement is therefore also counted without it."}], "members": [{"member": "0", "note": "Its own record lists a doubt.", "r²SCAN+rVV10": -3.5, "rev-vdW-DF2": -2.93, "RPBE": -0.94}, {"member": "1", "note": "Its own record lists a doubt. It counts from a metastable form of the surface, which other members may not.", "r²SCAN+rVV10": -0.56, "rev-vdW-DF2": -0.52, "RPBE": -0.21}, {"member": "2", "r²SCAN+rVV10": 0.64, "rev-vdW-DF2": 0.59, "RPBE": 0.41}], "agreement": {"margin": 0.03, "all methods but RPBE": {"on_each_member's_sign": {"agree": 3, "disagree": 0}, "on_each_pair's_order": {"agree": 3, "disagree": 0}}, "all methods": {"on_each_member's_sign": {"agree": 3, "disagree": 0}, "on_each_pair's_order": {"agree": 3, "disagree": 0}}, "rev-vdW-DF2 against r²SCAN+rVV10": {"on_each_member's_sign": {"agree": 3, "disagree": 0}, "on_each_pair's_order": {"agree": 3, "disagree": 0}, "mean_difference": 0.187, "mean_absolute_difference_as_percent_of_the_mean_size": 14.0, "mean_absolute_difference_in_changes_between_members_as_percent_of_their_mean_size": 15.0}, "RPBE against r²SCAN+rVV10": {"on_each_member's_sign": {"agree": 3, "disagree": 0}, "on_each_pair's_order": {"agree": 3, "disagree": 0}, "mean_difference": 0.893, "mean_absolute_difference_as_percent_of_the_mean_size": 66.8, "mean_absolute_difference_in_changes_between_members_as_percent_of_their_mean_size": 67.4}}}]}